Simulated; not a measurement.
{"series": "Loss of a proton from M(VI) with 2 × malonate, at a net charge of 0", "what_changes": "the element M", "about": "These values are gathered from the members' own records, and the series may have further members that aren't given here. A pair of members is compared in the methods that have both. The methods disagree on it if two put it in opposite orders, each by more than any stated margin, and it's otherwise too close to tell if one is within that margin. Signs are counted likewise. A percentage is null where the mean size is within the margin. Agreement between methods doesn't show that they're right.", "quantities": [{"quantity": "pKa, with 12 outer waters", "methods_and_checks": ["Single points in def2-TZVPD and SMD water, with any CCSD(T) in a local approximation (DLPNO) and near its basis limit, on B3LYP-D4's structures and vibrations of the lowest forms that a learned potential proposed, at 25 °C. Any CCSD(T) has ωB97M-V's outer waters. All methods share their arrangements, which scatter by about 6 kJ/mol a solute, so small differences between members may be chance. Against 183 pKa values of complexes and oxoacids that were measured, or follow from measured constants, ωB97M-V's values with 12 outer waters were 1.6 powers of ten off on average (26% of their mean size), with a mean error of −0.3. The other methods' average misses were: PBE0-D3(BJ) 2.2, r²SCAN-D4 2.6, CCSD(T) 2.1 (on 81). Between like-charged cases that differ only in the ion or the ligand, the 1548 changes were off by 55% of their measured mean size, and 90% of the 1221 of a power of ten or more had the right sign. Within one oxidation state, the 563 changes were off by 80% of their measured mean size, and 85% of the 362 of a power of ten or more had the right sign. The check of ωB97M-V, whose marks were 2 powers of ten, 50% and 85%, was missed. "], "members": [{"member": "Mo", "note": "[MoO₂(C₃H₃O₄)₂(H₂O)] ⇌ [MoO₂(C₃H₂O₄)(C₃H₃O₄)(H₂O)]⁻ + H⁺. Its record lists a doubt.", "ωB97M-V": 3.4, "PBE0-D3(BJ)": 1.5, "r²SCAN-D4": 2.4}, {"member": "W", "note": "[WO₂(C₃H₃O₄)₂(H₂O)] ⇌ [WO₂(C₃H₃O₄)₂(OH)]⁻ + H⁺. Its record lists a doubt.", "ωB97M-V": 1.3, "PBE0-D3(BJ)": 1.0, "r²SCAN-D4": 0.7}], "agreement": {"margin": 0.5, "all methods": {"on_each_member's_sign": {"agree": 2, "disagree": 0}, "on_each_pair's_order": {"agree": 0, "disagree": 0, "too_close_to_tell": 1}}, "PBE0-D3(BJ) against ωB97M-V": {"on_each_member's_sign": {"agree": 2, "disagree": 0}, "on_each_pair's_order": {"agree": 0, "disagree": 0, "too_close_to_tell": 1}, "mean_difference": -1.1, "mean_absolute_difference_as_percent_of_the_mean_size": 46.8, "mean_absolute_difference_in_changes_between_members_as_percent_of_their_mean_size": 76.2}, "r²SCAN-D4 against ωB97M-V": {"on_each_member's_sign": {"agree": 2, "disagree": 0}, "on_each_pair's_order": {"agree": 1, "disagree": 0}, "mean_difference": -0.8, "mean_absolute_difference_as_percent_of_the_mean_size": 34.0, "mean_absolute_difference_in_changes_between_members_as_percent_of_their_mean_size": 19.0}}}, {"quantity": "pKa, with no outer waters", "methods_and_checks": ["Single points in def2-TZVPD and SMD water, with any CCSD(T) in a local approximation (DLPNO) and near its basis limit, on B3LYP-D4's structures and vibrations of the lowest forms that a learned potential proposed, at 25 °C. Each species' form was chosen by ωB97M-V, allowing for outer waters, and so needn't be its lowest without them, or in another method. Against 184 pKa values of complexes and oxoacids that were measured, or follow from measured constants, ωB97M-V's values with no outer waters were 3.7 powers of ten off on average (61% of their mean size), with a mean error of −1.6. The other methods' average misses were: PBE0-D3(BJ) 3.7, r²SCAN-D4 3.6, LC-ωPBE-D3(BJ) 3.8, CCSD(T) 4.3 (on 98). Between like-charged cases that differ only in the ion or the ligand, the 1583 changes were off by 91% of their measured mean size, and 87% of the 1256 of a power of ten or more had the right sign. Within one oxidation state, the 564 changes were off by 118% of their measured mean size, and 85% of the 363 of a power of ten or more had the right sign. The check of ωB97M-V, whose marks were 2 powers of ten, 50% and 85%, was missed. "], "members": [{"member": "Mo", "note": "[MoO₂(C₃H₃O₄)₂(H₂O)] ⇌ [MoO₂(C₃H₂O₄)(C₃H₃O₄)(H₂O)]⁻ + H⁺. Its record lists a doubt.", "ωB97M-V": -4.3, "PBE0-D3(BJ)": -3.1, "r²SCAN-D4": -4.3, "LC-ωPBE-D3(BJ)": -2.4}, {"member": "W", "note": "[WO₂(C₃H₃O₄)₂(H₂O)] ⇌ [WO₂(C₃H₃O₄)₂(OH)]⁻ + H⁺. Its record lists a doubt.", "ωB97M-V": -6.6, "PBE0-D3(BJ)": -5.3, "r²SCAN-D4": -6.5, "LC-ωPBE-D3(BJ)": -4.9}], "agreement": {"margin": 0.5, "all methods": {"on_each_member's_sign": {"agree": 2, "disagree": 0}, "on_each_pair's_order": {"agree": 1, "disagree": 0}}, "PBE0-D3(BJ) against ωB97M-V": {"on_each_member's_sign": {"agree": 2, "disagree": 0}, "on_each_pair's_order": {"agree": 1, "disagree": 0}, "mean_difference": 1.25, "mean_absolute_difference_as_percent_of_the_mean_size": 22.9, "mean_absolute_difference_in_changes_between_members_as_percent_of_their_mean_size": 4.3}, "r²SCAN-D4 against ωB97M-V": {"on_each_member's_sign": {"agree": 2, "disagree": 0}, "on_each_pair's_order": {"agree": 1, "disagree": 0}, "mean_difference": 0.05, "mean_absolute_difference_as_percent_of_the_mean_size": 0.9, "mean_absolute_difference_in_changes_between_members_as_percent_of_their_mean_size": 4.3}, "LC-ωPBE-D3(BJ) against ωB97M-V": {"on_each_member's_sign": {"agree": 2, "disagree": 0}, "on_each_pair's_order": {"agree": 1, "disagree": 0}, "mean_difference": 1.8, "mean_absolute_difference_as_percent_of_the_mean_size": 33.0, "mean_absolute_difference_in_changes_between_members_as_percent_of_their_mean_size": 8.7}}}]}